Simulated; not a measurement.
{"subject": "Diffusion of Ge along the coincidence interface of Mo(001) with TiN(001)", "series": ["Solutes and the host's own atoms diffusing along the coincidence interface of Mo(001) with TiN(001), in which the moving element changes", "Diffusion of Ge along interfaces of Mo (bcc), in which the liner or cap changes"], "method": "Plane-wave PAW r²SCAN in our DFT code, at a cutoff of 510 eV, with no spin–orbit coupling, zero-point energy, tunnelling or entropy. The periodic cell has 146 sites and one defect, 8.9 Å from its images. Its size is fixed, as are the atoms at its second interface, 15.0 Å away through the Mo and 8.6 Å on the other side. The perfect crystal's cell has 128 sites, and meshes that are about as dense. A learned potential proposed the defect's forms and the hops between them, some of several atoms at once, from 4.5 Å into the Mo, where heights are negative, to 1.0 Å beyond the interface. The guest wasn't tried on the sites of the TiN or inside that, where it may lie lower. An optimiser of ours then relaxed on r²SCAN's forces the forms that might be lowest, and the forms and saddles of the lowest routes, aiming at 0.03 eV/Å, on 5 k-points and with a Gaussian smearing of 0.25 eV. Those runs had no spin. It passed by those of the host's hops that the potential, corrected by the case's DFT results, put about 0.3 eV or more under their route's top. For some lesser hop it found only a path that stays under the route's top, and no saddle. Hops in which atoms pass from site to site in a ring round the cell were left out. Each relaxed hop was traced from end to end, in steps that move no atom by more than about 1 Å, so a short one may have no points but its ends and its top. No frequencies were calculated. Each energy is a single point on 33 k-points, with a search for lower electronic states, extrapolated from a smearing of 0.15 eV. There the program solves a few k-points and interpolates to the rest, and the search's trials take a coarser mesh. The other methods are such single points on r²SCAN's deciding structures, on 33 k-points, scaled to their own volume of Mo: PBEsol (480 eV, lengths × 0.9932) and RPBE (480 eV, lengths × 1.008). Lengths, charges and moments are r²SCAN's. A route is a chain of hops that carries Ge on without end, at least partly along the named direction, and its migration barrier is its highest point over that defect's lowest form. A guest and its vacancy or extra atom travel together, within about half the cell's width, so routes on which they part are left out. Each activation energy counts from the lowest state in its own cell, so where the interface binds the mover it can have a higher one than the crystal and still carry more. An activation energy adds the cost of forming that defect from the lowest state of Ge in the same cell, with the host's atoms taken from or given to the perfect crystal.", "known_errors": "In random cases without a gap, a second search, twice as hard and on another potential, changed the easiest direction's value by 0.03 eV on average (2% of the mean value), and by over 0.1 eV in 4 of 32, and the other direction's by 0.02 eV on average (1% of the mean value), and by over 0.1 eV in 3 of 32. In tests, mostly of metals' grain boundaries, a new search in a cell of about twice the area changed the easiest direction's value by 0.15 eV on average (8% of the mean value), and by over 0.1 eV in 7 of 12, and the other direction's by 0.13 eV on average (6% of the mean value), and by over 0.1 eV in 3 of 11. One ordered boundary or interface at 0 K isn't a real one, which is more disordered and has many routes.", "lab_check": "This sort missed its lab check, of activation energies along wires' interfaces. Differences between liners or caps were off by 0.39 eV, or 128% of their measured size. Real liners and caps are often amorphous, and ours are crystals.", "clean_interface": {"method": "r²SCAN", "surface_cells_of_wire_and_partner": [8, 9], "angle_between_their_shortest_lattice_vectors_deg": 45.0, "wire_strain_percent": 0, "partner_principal_strains_percent": [-0.7, -0.7], "wire_thickness_A": 15.0, "partner_thickness_A": 8.7, "wire_atoms_in_a_full_layer": 8, "wire_atoms_added_at_the_interface": 2, "wires_outer_layers": [{"atoms": 10, "spacing_from_the_partners_first_layer_A": 2.23}], "pairs_across_the_interface": {"Mo-N": {"shortest_A": 2.03, "within_2.7_A": {"pairs_per_nm2": 11.3, "mean_A": 2.19}}, "Mo-Ti": {"shortest_A": 2.56, "within_3.77_A": {"pairs_per_nm2": 46.6, "mean_A": 3.04}}}, "work_of_separation_J_m2": 2.38, "parted_face": "The faces keep the interface's own arrangement or number of atoms, so they aren't both perfect.", "work_of_adhesion_against_a_perfect_face_J_m2": 2.26, "work_of_parting_one_layer_within_the_wire_J_m2": 4.89, "found_by": "learned potentials' searches over translations and the number of the wire's atoms, with the lowest forms relaxed in r²SCAN. The orientation and termination were chosen, and the interface was kept sharp."}, "in_the_perfect_crystal": [{"defect": "Ge on a site", "searched": {"PET-MAD": {"starts": 5, "forms": 1}, "r²SCAN": {"forms": 1}}, "forms": [{"form": "A", "Ge": {"neighbours_A": {"Mo": [2.75, 2.75, 2.75, 2.76, 2.76, 2.76, 2.76, 2.76, 3.12, 3.12, 3.12, 3.12, 3.12, 3.12]}, "next_atom_beyond_those_A": 4.46, "Voronoi_volume_A3": 15.9, "from_the_nearest_Mo_site_A": 0.0, "Bader_charge_e": -0.57}, "over_the_lowest_form_eV": {"r²SCAN": 0.0}}], "lowest_form_over_the_lowest_state_of_Ge_here_eV": {"r²SCAN": 0.0, "PBEsol": 0.0, "RPBE": 0.0}}, {"defect": "Ge in place of Mo, with one Mo vacancy", "searched": {"PET-MAD": {"starts": 25, "forms": 7, "paths": 15}, "r²SCAN": {"forms": 2, "paths": 2}}, "forms": [{"form": "A", "Ge": {"neighbours_A": {"Mo": [2.7, 2.7, 2.7, 2.81, 2.81, 2.81, 2.93, 2.99, 2.99, 2.99, 3.24, 3.25, 3.25]}, "next_atom_beyond_those_A": 4.28, "Voronoi_volume_A3": 17.7, "from_the_nearest_Mo_site_A": 0.2, "Bader_charge_e": -0.55}, "emptiest_Mo_site_before_it_was_emptied": {"neighbours_A": {"Mo": [2.73, 2.73, 2.73, 2.73, 2.73, 2.73, 2.73, 2.73, 3.15, 3.15, 3.15, 3.15, 3.15, 3.15]}, "next_atom_beyond_those_A": 4.46, "Voronoi_volume_A3": 15.6}, "nearest_atom_to_that_site_now_A": 2.52, "Ge_to_that_A": 2.52, "over_the_lowest_form_eV": {"r²SCAN": 0.0}}, {"form": "B", "Ge": {"neighbours_A": {"Mo": [2.73, 2.73, 2.73, 2.73, 2.77, 2.77, 2.77, 2.77, 3.11, 3.11, 3.11, 3.11, 3.16]}, "next_atom_beyond_those_A": 4.41, "Voronoi_volume_A3": 16.2, "from_the_nearest_Mo_site_A": 0.04, "Bader_charge_e": -0.63}, "emptiest_Mo_site_before_it_was_emptied": {"neighbours_A": {"Mo": [2.73, 2.73, 2.73, 2.73, 2.73, 2.73, 2.73, 2.73, 3.15, 3.15, 3.15, 3.15, 3.15, 3.15]}, "next_atom_beyond_those_A": 4.46, "Voronoi_volume_A3": 15.6}, "nearest_atom_to_that_site_now_A": 2.71, "Ge_to_that_A": 3.11, "over_the_lowest_form_eV": {"r²SCAN": 0.33}}], "lowest_form_over_the_lowest_state_of_Ge_here_eV": {"r²SCAN": 2.68, "PBEsol": 2.64, "RPBE": 2.41}, "main_hops": [{"hop": 1, "between_forms": ["A", "A"], "atoms_that_move_A": [["Ge", 2.32]], "Ge_at_the_top": {"neighbours_A": {"Mo": [2.63, 2.63, 2.63, 2.63, 2.64, 2.64]}, "next_atom_beyond_those_A": 3.41, "Voronoi_volume_A3": 19.2, "Bader_charge_e": -0.4}, "top_over_its_two_ends_eV": {"r²SCAN": [0.41, 0.41]}, "top_over_the_lowest_form_eV": {"r²SCAN": 0.41}}, {"hop": 2, "between_forms": ["A", "B"], "atoms_that_move_A": [["Mo", 2.69]], "Mo_at_the_top": {"neighbours_A": {"Mo": [2.65, 2.65, 2.66, 2.69, 2.69], "Ge": [2.67]}, "next_atom_beyond_those_A": 3.28, "Voronoi_volume_A3": 19.2, "Bader_charge_e": 0.17}, "top_over_its_two_ends_eV": {"r²SCAN": [1.52, 1.19]}, "top_over_the_lowest_form_eV": {"r²SCAN": 1.52}}], "lowest_route_in_any_direction": {"hops_in_a_repeat": 5, "repeat_A": 2.74, "highest_hop": 2, "migration_barrier_eV": {"r²SCAN": 1.52, "PBEsol": 1.4, "RPBE": 1.35}}}, {"defect": "Ge as an interstitial, or on a site beside an interstitial Mo atom", "not_calculated": "The learned potential put this defect's forms, and any routes that it found, over 1 eV above another's."}], "at_the_interface": [{"defect": "Ge on a site", "searched": {"PET-MAD": {"starts": 29, "forms": 13}, "r²SCAN": {"forms": 1}}, "forms": [{"form": "A", "Ge": {"height_A": -1.76, "neighbours_A": {"Ti": [2.63], "Mo": [2.64, 2.64, 2.64, 2.65, 2.77, 2.77, 2.77, 2.77, 2.78]}, "next_atom_beyond_those_A": 3.48, "Voronoi_volume_A3": 15.1, "from_the_nearest_Mo_site_A": 0.06, "Bader_charge_e": -0.93}, "over_the_lowest_form_eV": {"r²SCAN": 0.0}}], "lowest_form_over_the_lowest_state_of_Ge_here_eV": {"r²SCAN": 0.0, "PBEsol": 0.0, "RPBE": 0.0}}, {"defect": "Ge in place of Mo, with one Mo vacancy", "searched": {"PET-MAD": {"starts": 197, "forms": 192, "paths": 270}, "r²SCAN": {"forms": 15, "paths": 9, "further_tops_looked_at": 16}}, "forms": [{"form": "A", "Ge": {"height_A": -1.68, "neighbours_A": {"Mo": [2.61, 2.61, 2.62, 2.64, 2.81, 2.85, 2.86, 2.89, 2.89], "Ti": [2.71]}, "next_atom_beyond_those_A": 3.37, "Voronoi_volume_A3": 16.1, "from_the_nearest_Mo_site_A": 0.15, "Bader_charge_e": -0.8}, "emptiest_Mo_site_before_it_was_emptied": {"height_A": -0.82, "neighbours_A": {"N": [2.04]}, "next_atom_beyond_those_A": 2.52, "Voronoi_volume_A3": 15.1}, "nearest_atom_to_that_site_now_A": 1.59, "Ge_to_that_A": 4.72, "host_atoms_well_off_their_sites": 1, "over_the_lowest_form_eV": {"r²SCAN": 0.0}}, {"form": "B", "Ge": {"height_A": -1.68, "neighbours_A": {"Mo": [2.61, 2.62, 2.62, 2.64, 2.8, 2.86, 2.86, 2.88, 2.89], "Ti": [2.71]}, "next_atom_beyond_those_A": 3.38, "Voronoi_volume_A3": 16.1, "from_the_nearest_Mo_site_A": 0.15, "Bader_charge_e": -0.8}, "emptiest_Mo_site_before_it_was_emptied": {"height_A": -0.82, "neighbours_A": {"N": [2.03]}, "next_atom_beyond_those_A": 2.51, "Voronoi_volume_A3": 15.1}, "nearest_atom_to_that_site_now_A": 1.54, "Ge_to_that_A": 4.72, "host_atoms_well_off_their_sites": 1, "over_the_lowest_form_eV": {"r²SCAN": 0.06}}, {"form": "C", "Ge": {"height_A": -1.59, "neighbours_A": {"Mo": [2.55, 2.59, 2.61, 2.67, 2.72, 2.78, 2.93, 3.12, 3.15], "Ti": [2.76], "N": [3.08]}, "next_atom_beyond_those_A": 3.38, "Voronoi_volume_A3": 16.3, "from_the_nearest_Mo_site_A": 0.73, "Bader_charge_e": -0.7}, "emptiest_Mo_site_before_it_was_emptied": {"height_A": -0.82, "neighbours_A": {"N": [2.04]}, "next_atom_beyond_those_A": 2.52, "Voronoi_volume_A3": 15.1}, "nearest_atom_to_that_site_now_A": 1.8, "Ge_to_that_A": 4.22, "host_atoms_well_off_their_sites": 1, "over_the_lowest_form_eV": {"r²SCAN": 0.81}}, {"form": "D", "Ge": {"height_A": -1.62, "neighbours_A": {"Mo": [2.48, 2.53, 2.62, 2.63, 2.72, 2.84, 2.97, 3.02], "Ti": [2.82], "N": [3.07]}, "next_atom_beyond_those_A": 3.48, "Voronoi_volume_A3": 16.8, "from_the_nearest_Mo_site_A": 1.31, "Bader_charge_e": -0.69}, "emptiest_Mo_site_before_it_was_emptied": {"height_A": -1.19, "neighbours_A": {"N": [2.32], "Mo": [2.6, 2.6, 2.67, 2.67, 2.86], "Ti": [2.77]}, "next_atom_beyond_those_A": 3.14, "Voronoi_volume_A3": 16.3}, "nearest_atom_to_that_site_now_A": 2.22, "Ge_to_that_A": 3.39, "over_the_lowest_form_eV": {"r²SCAN": 2.22}}], "lowest_form_over_the_lowest_state_of_Ge_here_eV": {"r²SCAN": 0.72, "PBEsol": 0.85, "RPBE": 0.62}, "main_hops": [{"hop": 1, "between_forms": ["C", "D"], "atoms_that_move_A": [["Ge", 3.15], ["Mo", 2.31], ["Mo", 0.84]], "Ge_at_the_top": {"height_A": -1.02, "neighbours_A": {"Mo": [2.44, 2.74, 2.75], "N": [2.48], "Ti": [2.69, 2.7]}, "next_atom_beyond_those_A": 3.09, "Voronoi_volume_A3": 18.8, "Bader_charge_e": -0.51}, "top_over_its_two_ends_eV": {"r²SCAN": [1.74, 0.34]}, "top_over_the_lowest_form_eV": {"r²SCAN": 2.56}}], "lowest_route_along_[010]": {"hops_in_a_repeat": 14, "repeat_A": {"[010]": 6.3, "[-100]": 6.3}, "highest_hop": 1, "migration_barrier_eV": {"r²SCAN": 2.56, "PBEsol": 2.43, "RPBE": 2.22}}, "lowest_route_along_[-100]": {"hops_in_a_repeat": 14, "repeat_A": {"[010]": 6.3, "[-100]": 6.3}, "highest_hop": 1, "migration_barrier_eV": {"r²SCAN": 2.56, "PBEsol": 2.43, "RPBE": 2.22}}}, {"defect": "Ge as an interstitial, or on a site beside an interstitial Mo atom", "searched": {"PET-MAD": {"starts": 258, "forms": 107, "paths": 1757}, "r²SCAN": {"forms": 18, "paths": 15, "further_tops_looked_at": 34}}, "forms": [{"form": "A", "Ge": {"height_A": -1.85, "neighbours_A": {"Mo": [2.51, 2.51, 2.52, 2.6, 2.6, 2.66, 2.66, 2.75, 2.77], "Ti": [2.91]}, "next_atom_beyond_those_A": 3.57, "Voronoi_volume_A3": 13.9, "from_the_nearest_Mo_site_A": 0.18, "Bader_charge_e": -0.85}, "Mo_atom_farthest_off_a_site": {"height_A": -2.33, "neighbours_A": {"Mo": [2.46, 2.51, 2.54, 2.59, 2.71, 2.77, 2.81, 2.91]}, "next_atom_beyond_those_A": 3.17, "Voronoi_volume_A3": 15.7, "from_the_nearest_Mo_site_A": 1.57}, "Ge_to_that_A": 4.22, "host_atoms_well_off_their_sites": 2, "over_the_lowest_form_eV": {"r²SCAN": 0.0}}, {"form": "B", "Ge": {"height_A": -0.86, "neighbours_A": {"Ti": [2.39, 2.74], "Mo": [2.45, 2.46, 2.52, 2.52, 2.64, 2.64], "N": [2.73, 2.75]}, "next_atom_beyond_those_A": 3.41, "Voronoi_volume_A3": 13.3, "from_the_nearest_Mo_site_A": 2.01, "Bader_charge_e": -0.74}, "over_the_lowest_form_eV": {"r²SCAN": 1.23}}, {"form": "C", "Ge": {"height_A": -1.8, "neighbours_A": {"Mo": [2.44, 2.46, 2.46, 2.65, 2.66, 2.7, 2.7, 2.87, 2.9], "Ti": [2.83]}, "next_atom_beyond_those_A": 3.45, "Voronoi_volume_A3": 14.1, "from_the_nearest_Mo_site_A": 1.77, "Bader_charge_e": -0.79}, "over_the_lowest_form_eV": {"r²SCAN": 1.67}}], "lowest_form_over_the_lowest_state_of_Ge_here_eV": {"r²SCAN": 1.85, "PBEsol": 1.66, "RPBE": 1.64}, "main_hops": [{"hop": 1, "between_forms": ["B", "C"], "atoms_that_move_A": [["Ge", 1.8], ["Mo", 1.0], ["Mo", 0.99]], "Ge_at_the_top": {"height_A": -1.32, "neighbours_A": {"Mo": [2.36, 2.41, 2.41, 2.45, 2.53], "Ti": [2.53]}, "next_atom_beyond_those_A": 2.82, "Voronoi_volume_A3": 14.2, "Bader_charge_e": -0.72}, "top_over_its_two_ends_eV": {"r²SCAN": [1.32, 0.88]}, "top_over_the_lowest_form_eV": {"r²SCAN": 2.55}}], "lowest_route_along_[010]": {"hops_in_a_repeat": 6, "repeat_A": {"[010]": 6.3, "[-100]": 6.3}, "highest_hop": 1, "migration_barrier_eV": {"r²SCAN": 2.55, "PBEsol": 2.7, "RPBE": 2.45}}, "lowest_route_along_[-100]": {"hops_in_a_repeat": 6, "repeat_A": {"[010]": 6.3, "[-100]": 6.3}, "highest_hop": 1, "migration_barrier_eV": {"r²SCAN": 2.55, "PBEsol": 2.7, "RPBE": 2.45}}}], "result": {"in the perfect crystal": {"carried_in_r²SCAN_by": "Ge in place of Mo, with one Mo vacancy", "activation_energy_eV": {"r²SCAN": 4.2, "PBEsol": 4.04, "RPBE": 3.76}}, "along [010]": {"carried_in_r²SCAN_by": "Ge in place of Mo, with one Mo vacancy", "activation_energy_eV": {"r²SCAN": 3.28, "PBEsol": 3.28, "RPBE": 2.84}}, "along [-100]": {"carried_in_r²SCAN_by": "Ge in place of Mo, with one Mo vacancy", "activation_energy_eV": {"r²SCAN": 3.28, "PBEsol": 3.28, "RPBE": 2.84}}, "segregation_energy_eV_negative_if_bound": {"r²SCAN": -1.87, "PBEsol": -1.77, "RPBE": -1.68}, "easiest_top_over_the_lowest_state_in_the_perfect_crystal_eV": {"r²SCAN": 1.4, "PBEsol": 1.5, "RPBE": 1.17}, "easiest_direction_less_the_perfect_crystal_eV": {"r²SCAN": -0.92, "PBEsol": -0.76, "RPBE": -0.92}, "agreement": "The methods agree on the sign. In r²SCAN, PBEsol and RPBE the activation energy is lower along the interface. They span 0.16 eV, or 17% of the largest.", "with_the_segregation_energy_counted": {"about": "That difference plus the segregation energy is the change in the activation energy of the flux of Ge, while it's dilute and in equilibrium with the perfect crystal. A strongly bound one soon fills its sites, and then gains less.", "easiest_direction_less_the_perfect_crystal_eV": {"r²SCAN": -2.8, "PBEsol": -2.53, "RPBE": -2.6}, "agreement": "The methods agree on the sign. In r²SCAN, PBEsol and RPBE that flux has a lower activation energy along the interface. They span 0.27 eV, or 10% of the largest."}, "second_code": "On the same structures and the relaxations' k-points, r²SCAN gives the easiest route a migration barrier of 2.55 eV in our DFT code and 2.56 eV in VASP, 0% apart.", "log10_rates": {"about": "The common logarithm of (kT/h) exp(−E/kT), per second, with that activation energy as E. The prefactor is assumed, and entropies and correlation are left out, so it may be off by a few powers of ten.", "at_100_C": {"easiest direction": {"r²SCAN": -31.4, "PBEsol": -31.4, "RPBE": -25.5, "spread": 5.9}, "perfect crystal": {"r²SCAN": -43.8, "PBEsol": -41.7, "RPBE": -37.9, "spread": 5.9}}, "at_400_C": {"easiest direction": {"r²SCAN": -11.4, "PBEsol": -11.4, "RPBE": -8.1, "spread": 3.3}, "perfect crystal": {"r²SCAN": -18.3, "PBEsol": -17.1, "RPBE": -15.0, "spread": 3.3}}}}, "structures": {"of": "Ge in place of Mo, with one Mo vacancy, at the interface, relaxed in r²SCAN", "cell_A": [[6.3013, 6.3013, 0.0], [-6.3013, 6.3013, 0.0], [-0.3913, -0.3913, 23.6406]], "interface_at_z_A": 11.82, "symbols": "Ti N Ti N Ti N Ti N Ti N Ti N Ti N Ti N Ti N Mo Mo Mo Mo Mo Mo Mo Mo Ti N Ti N Ti N Ti N Ti N Ti N Ti N Ti N Ti N Ti N Ti N Ti N Ti N Ti N Ti N Ti N Ti N Ti N Ti N Ti N Ti N Ti N Ti N Ti N Ti N Ti N Ti N Mo Mo Mo Mo Mo Mo Mo Mo Mo Mo Mo Mo Mo Mo Mo Mo Mo Mo Mo Mo Mo Mo Mo Mo Mo Mo Mo Mo Mo Mo Mo Mo Mo Mo Mo Mo Mo Mo Mo Mo Mo Mo Mo Mo Mo Mo Mo Mo Mo Mo Mo Mo Mo Mo Mo Mo Mo Mo Mo Mo Mo Mo Mo Mo Ge", "lowest_form_A": [[6.43, -4.07, 19.22], [6.33, -6.25, 19.46], [2.11, 0.07, 19.35], [2.19, -2.01, 19.34], [4.27, -2.09, 19.35], [4.25, -4.17, 19.46], [10.57, 0.07, 19.35], [10.54, -2.02, 19.36], [6.41, 4.2, 19.25], [6.34, 2.15, 19.35], [8.4, 2.21, 19.25], [8.48, 0.04, 19.36], [8.42, -2.08, 19.26], [2.19, 2.15, 19.35], [4.27, 2.18, 19.27], [4.27, 0.07, 19.15], [6.38, 0.07, 19.27], [6.35, -2.0, 19.35], [5.86, 5.15, 21.56], [5.78, -4.72, 21.58], [9.35, 1.66, 21.56], [2.71, -1.48, 21.5], [2.71, 1.81, 21.5], [9.28, -1.22, 21.51], [6.01, -1.49, 21.5], [6.02, 1.83, 21.51], [6.36, 2.16, 12.86], [6.38, 0.03, 12.77], [8.47, 0.07, 12.92], [8.49, -2.01, 12.89], [4.27, 4.27, 12.92], [4.23, 2.18, 12.77], [4.32, 0.12, 12.95], [4.26, -2.05, 13.01], [6.41, -2.08, 12.96], [6.36, -4.14, 12.85], [8.42, -4.09, 12.96], [2.14, 0.07, 13.01], [2.09, -2.11, 12.95], [8.49, 2.13, 12.79], [4.3, -4.18, 12.97], [10.57, 0.07, 13.03], [6.31, -6.2, 12.97], [6.33, 4.29, 12.79], [6.37, 0.06, 14.99], [6.36, -2.03, 15.05], [8.48, -2.02, 15.06], [2.17, 2.17, 15.05], [4.26, 2.17, 14.99], [4.26, 0.07, 15.02], [4.26, -2.04, 15.02], [4.26, -4.14, 15.07], [6.36, -4.14, 15.07], [0.06, 0.06, 15.07], [2.16, 0.06, 15.02], [2.15, -2.04, 15.04], [8.46, 2.16, 15.03], [8.46, 0.06, 15.04], [10.54, 0.04, 15.08], [10.56, -2.04, 15.03], [6.36, 4.26, 15.03], [6.36, 2.16, 14.98], [6.34, -2.02, 17.17], [6.36, -4.14, 17.17], [2.18, 2.14, 17.17], [2.15, 0.06, 17.2], [4.25, 0.05, 17.18], [4.26, -2.05, 17.2], [4.26, -4.16, 17.24], [10.56, 0.07, 17.23], [6.34, -6.24, 17.23], [6.36, 4.26, 17.16], [2.18, -2.02, 17.18], [8.46, 2.16, 17.16], [8.49, 0.06, 17.2], [8.46, -2.04, 17.18], [10.56, -2.01, 17.2], [4.26, 2.17, 17.16], [6.35, 2.15, 17.14], [6.37, 0.06, 17.16], [1.26, 0.19, 23.04], [7.54, -2.96, 23.02], [4.39, -2.94, 23.04], [4.38, 0.19, 22.96], [4.39, 3.32, 23.0], [10.68, 0.18, 23.2], [7.52, 0.2, 23.0], [7.53, 3.33, 23.02], [3.21, 2.15, 1.0], [9.49, -1.01, 1.0], [6.35, -0.99, 1.0], [6.34, 2.15, 1.0], [6.36, 5.29, 1.02], [6.36, -4.14, 1.02], [9.49, 2.16, 1.02], [3.21, -0.99, 1.0], [4.77, 3.72, 2.55], [11.08, 0.58, 2.63], [7.92, 0.58, 2.55], [7.92, 3.73, 2.57], [1.63, 0.58, 2.56], [7.93, -2.57, 2.58], [4.77, -2.56, 2.56], [4.78, 0.58, 2.54], [9.49, 2.15, 4.18], [3.2, -1.0, 4.18], [6.35, 5.3, 4.18], [6.35, -4.15, 4.17], [6.34, -0.99, 4.17], [6.35, 2.15, 4.18], [3.2, 2.15, 4.17], [9.49, -1.0, 4.17], [4.76, -2.57, 5.73], [4.77, 0.57, 5.74], [1.62, 0.57, 5.72], [7.92, -2.58, 5.76], [7.93, 0.57, 5.72], [7.92, 3.73, 5.76], [4.77, 3.73, 5.72], [11.07, 0.57, 5.79], [6.36, -1.0, 7.33], [6.35, 2.15, 7.34], [3.2, 2.17, 7.33], [9.49, -1.0, 7.33], [9.49, 2.12, 7.34], [3.19, -1.0, 7.36], [6.32, 5.29, 7.34], [6.34, -4.16, 7.31], [7.94, 0.54, 8.84], [8.02, 3.82, 8.98], [4.74, 3.74, 8.84], [11.04, 0.55, 9.07], [4.88, -2.69, 8.78], [4.69, 0.49, 8.96], [1.5, 0.69, 8.78], [7.92, -2.58, 9.01], [9.21, 2.04, 10.59], [2.28, -0.09, 11.02], [6.24, 5.01, 10.59], [6.32, -4.18, 10.58], [6.4, -0.65, 10.61], [3.53, 2.19, 10.6], [4.11, -1.92, 11.01], [9.36, -1.14, 10.5], [6.35, 2.16, 10.14]], "top_of_the_easiest_route_A": [[6.43, -4.07, 19.22], [6.33, -6.25, 19.46], [2.11, 0.07, 19.35], [2.19, -2.01, 19.34], [4.27, -2.09, 19.35], [4.25, -4.17, 19.46], [10.57, 0.07, 19.35], [10.54, -2.02, 19.36], [6.41, 4.2, 19.25], [6.34, 2.15, 19.35], [8.4, 2.21, 19.25], [8.48, 0.04, 19.36], [8.42, -2.08, 19.26], [2.19, 2.15, 19.35], [4.27, 2.18, 19.27], [4.27, 0.07, 19.15], [6.38, 0.07, 19.27], [6.35, -2.0, 19.35], [5.86, 5.15, 21.56], [5.78, -4.72, 21.58], [9.35, 1.66, 21.56], [2.71, -1.48, 21.5], [2.71, 1.81, 21.5], [9.28, -1.22, 21.51], [6.01, -1.49, 21.5], [6.02, 1.83, 21.51], [6.31, 2.17, 12.75], [6.36, 0.03, 12.82], [8.46, 0.16, 12.93], [8.46, -2.01, 12.99], [4.3, 4.33, 12.98], [4.23, 2.18, 12.85], [4.31, 0.09, 12.97], [4.23, -2.06, 12.96], [6.36, -2.09, 12.95], [6.33, -4.14, 12.86], [8.4, -4.11, 12.96], [2.14, 0.07, 13.0], [2.06, -2.12, 12.95], [8.41, 2.18, 13.0], [4.21, -4.17, 12.97], [10.59, 0.07, 13.16], [6.31, -6.18, 12.98], [6.32, 4.32, 12.82], [6.35, 0.07, 15.02], [6.34, -2.02, 15.05], [8.45, -2.02, 15.04], [2.15, 2.17, 15.06], [4.26, 2.17, 15.02], [4.25, 0.06, 15.02], [4.24, -2.05, 15.01], [4.24, -4.13, 15.09], [6.35, -4.13, 15.1], [0.05, 0.07, 15.09], [2.15, 0.07, 15.03], [2.14, -2.03, 15.06], [8.41, 2.17, 15.09], [8.44, 0.07, 15.06], [10.54, 0.08, 15.12], [10.55, -2.03, 15.07], [6.34, 4.26, 15.07], [6.34, 2.17, 15.02], [6.33, -2.02, 17.18], [6.35, -4.14, 17.18], [2.17, 2.15, 17.19], [2.14, 0.06, 17.2], [4.24, 0.05, 17.18], [4.25, -2.05, 17.2], [4.25, -4.15, 17.25], [10.56, 0.07, 17.25], [6.34, -6.24, 17.25], [6.35, 4.27, 17.18], [2.17, -2.01, 17.19], [8.45, 2.17, 17.2], [8.47, 0.06, 17.23], [8.45, -2.03, 17.18], [10.55, -2.01, 17.21], [4.25, 2.17, 17.17], [6.34, 2.15, 17.19], [6.36, 0.06, 17.17], [1.27, 0.19, 23.03], [7.55, -2.96, 22.99], [4.4, -2.94, 23.03], [4.4, 0.19, 22.95], [4.41, 3.32, 22.99], [10.69, 0.18, 23.18], [7.53, 0.19, 22.99], [7.54, 3.33, 23.01], [3.24, 2.14, 0.98], [9.52, -1.02, 0.98], [6.38, -0.99, 0.98], [6.37, 2.14, 0.98], [6.39, 5.28, 1.0], [6.39, -4.14, 1.0], [9.51, 2.16, 1.0], [3.23, -1.0, 0.98], [4.81, 3.71, 2.53], [11.11, 0.56, 2.57], [7.95, 0.57, 2.53], [7.96, 3.72, 2.54], [1.67, 0.57, 2.53], [7.96, -2.58, 2.52], [4.81, -2.57, 2.54], [4.81, 0.57, 2.52], [9.54, 2.14, 4.15], [3.24, -1.01, 4.14], [6.4, 5.28, 4.14], [6.4, -4.16, 4.12], [6.39, -1.0, 4.14], [6.4, 2.13, 4.14], [3.25, 2.13, 4.13], [9.54, -1.02, 4.13], [4.82, -2.58, 5.68], [4.82, 0.55, 5.71], [1.68, 0.55, 5.68], [7.98, -2.59, 5.67], [7.98, 0.56, 5.7], [7.99, 3.71, 5.73], [4.83, 3.71, 5.69], [11.12, 0.55, 5.66], [6.4, -0.98, 7.31], [6.42, 2.13, 7.27], [3.3, 2.13, 7.28], [9.55, -1.04, 7.29], [9.54, 2.11, 7.28], [3.26, -1.03, 7.32], [6.42, 5.24, 7.28], [6.41, -4.17, 7.2], [8.1, 0.51, 8.86], [8.11, 3.83, 8.97], [4.81, 3.72, 8.82], [11.26, 0.52, 8.69], [4.96, -2.72, 8.75], [4.78, 0.5, 8.91], [1.58, 0.71, 8.75], [7.89, -2.7, 8.77], [2.28, -0.07, 10.99], [6.26, 5.03, 10.56], [6.4, -4.16, 10.55], [6.37, -0.64, 10.63], [6.54, 2.15, 10.05], [3.76, 2.22, 10.72], [4.12, -1.88, 10.93], [8.77, -1.84, 10.94], [10.04, 0.6, 10.8]]}, "run_times": ["search for forms and paths on the learned potential PET-MAD, 43 runs (127 to 147 atoms): 2 to 3,217 s each on 8 vCPUs (AMD EPYC, AMD EPYC 9755, Intel Xeon).", "search for forms and paths on the learned potential PET-MAD, 3 runs (145 to 147 atoms): 57 to 8,419 s each on 16 vCPUs (AMD EPYC, AMD EPYC 9755).", "force constants on the learned potential PET-MAD, from which DFT's optimiser starts, 26 runs (145 to 147 atoms): 38 to 242 s each on 8 vCPUs (AMD EPYC, AMD EPYC 9755, Intel Xeon).", "r²SCAN relaxations of forms, paths and saddles in our DFT code, 37 runs (145 to 147 atoms): 11 to 288 s each on one H100.", "r²SCAN single point, with a search for lower electronic states, in our DFT code, 15 runs (127 to 147 atoms): 36 to 63 s each on one H100.", "PBEsol stresses of the perfect crystal, for its lattice, in our DFT code (1 atoms): 5 s on 16 vCPUs (AMD EPYC).", "PBEsol single point, with a search for lower electronic states, in our DFT code, 9 runs (127 to 147 atoms): 25 to 38 s each on one H100.", "RPBE stresses of the perfect crystal, for its lattice, in our DFT code (1 atoms): 4 s on 16 vCPUs (AMD EPYC).", "RPBE single point, with a search for lower electronic states, in our DFT code, 9 runs (127 to 147 atoms): 19 to 33 s each on one H100.", "r²SCAN single point, with a search for lower electronic states, in our DFT code (146 atoms): 46 s on one H200.", "PBEsol single point, with a search for lower electronic states, in our DFT code (146 atoms): 37 s on one H200.", "RPBE single point, with a search for lower electronic states, in our DFT code (146 atoms): 33 s on one H200.", "r²SCAN relaxations of forms, paths and saddles in our DFT code, 5 runs (127 to 128 atoms): 337 to 1,260 s each on 8 vCPUs (AMD EPYC 9755).", "r²SCAN single point, with a search for lower electronic states, in our DFT code (128 atoms): 387 s on 16 vCPUs (AMD EPYC).", "PBEsol single point, with a search for lower electronic states, in our DFT code (128 atoms): 217 s on 16 vCPUs (AMD EPYC).", "RPBE single point, with a search for lower electronic states, in our DFT code (128 atoms): 160 s on 16 vCPUs (AMD EPYC)."]}